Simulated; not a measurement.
{"material": "Pm-3m Ba₃SnO(110) on Fd-3m PrMg₂(111)", "family": "joints between two conductors", "design": {"substrate": "PrMg2", "film": "Ba3SnO", "fit": 1}, "method": "One abrupt interface between two stoichiometric slabs in vacuum, at 0 K, with the film strained to the substrate. Indices are on the axes of each space group's standard setting. Each crystal was relaxed beforehand in r²SCAN+rVV10 in VASP. The learned potential PET-MAD ranked its faces and endings, and with D3 chose the arrangement, and but for magnetic metals and some other magnets set the film's thinning and inner displacements and each slab's far face, which DFT holds as they are. r²SCAN+rVV10 in our DFT code (PAW, 480 eV, dipole correction) relaxed up to 6 Å on each side of the interface, and the same atoms of each slab alone, for up to three pairs of endings. The values are those of the pair with the highest work of separation less the cost of its two cuts, which is the potential's less what the bare slabs gain in DFT.", "check_against_measurements": {"summary": "The works were compared with published values for 30 pairs. The 6 pairs of solid elements, whose values rest on estimated surface energies, were 0.27 J/m² off (root mean square), but the 24 of a metal on a carbide, nitride or boride, mostly measured as liquid drops and then raised by 28% (the median by which the solid metals' calculated surface energies exceed their liquids' measured surface tensions), were 1.3 J/m² too high on average, and their differences hardly beat predicting none (1.15 against 1.26 J/m²). The work functions of 41 faces, nearly all of elements, were 0.31 eV off, and 0.11 eV too low on average. Works between other compounds, and the distance, are unchecked. About a fifth of the library was added after this comparison: most of its magnets, ordered alloys and semimetals, every crystal of over 24 atoms, and those with Pr, Nd or a noble gas.", "properties": {"work of separation": {"bar": "missed, with an error in a change of 1.18 J/m², against a bar of 0.45 and 1.44 for predicting no change", "least_change_taken_as_resolved": "1.45 J/m²"}, "contact potential": {"bar": "missed, with an error in a change of 0.41 eV, against a bar of 0.30 and 0.82 for predicting no change", "least_change_taken_as_resolved": "0.45 eV"}}}, "warnings": ["The 4f electrons of Pr are held in the core, as for a trivalent atom, by pslibrary's PAW files with an added f projector that was set by agreement with VASP.", "Nothing tests how far the two crystals would react in time, or whether this interface could be grown. Other faces, endings or oxygen contents can give very different values."], "caution": "Some of these results are doubtful; see the notes after them.", "substrate": {"formula": "PrMg2", "space_group": "Fd-3m", "lattice_lengths_A": [8.689, 8.689, 8.689], "face": "(111)", "cells_in_the_ending": 1, "outer_planes_before_relaxing": "Mg₃, Pr at 1.9 Å, Mg at 2.5 Å", "on_the_relaxed_bare_face": "each element's outermost atom lies at a depth of 0.0 Å for Mg and 1.9 Å for Pr", "bare_work_function_eV": 3.87}, "film": {"formula": "Ba3SnO", "space_group": "Pm-3m", "lattice_lengths_A": [5.438, 5.438, 5.438], "face": "(110)", "cells_in_the_ending": 1, "outer_planes_before_relaxing": "Ba, BaSnO at 1.9 Å (the cut goes through a plane of Ba₂, and leaves it partly filled, with Ba)", "on_the_relaxed_bare_face": "each element's outermost atom lies at a depth of 0.0 Å for Ba, 1.4 Å for O and 1.8 Å for Sn", "note": "The lattice lengths are the unstrained crystal's, and the bare levels the strained film's.", "bare_work_function_eV": 1.83}, "fit": "4 cells of Ba₃SnO(110) on 5 of PrMg₂(111), with [001] along [1-21], in 163.5 Å² and 150 atoms; the film is strained by −0.1% and −2.1% in the plane and +0.9% along its normal", "values": {"work_of_separation_J_per_m2": 0.77, "shortest_distance_across_A": 3.22, "contact_potential_eV": -2.04}, "standard_errors": {}, "definitions": {"work_of_separation_J_per_m2": "The energy to part the interface into two relaxed slabs, with the film still strained.", "shortest_distance_across_A": "The shortest distance between an atom of the substrate and one of the film.", "contact_potential_eV": "The film's work function less the substrate's, on the bare faces that join."}, "search": ["the learned potential PET-MAD, with D3's dispersion, relaxed 32 placings of 2 pairs of endings, and has a work of separation of 0.79 J/m² for this one", "PrMg₂ ends, before relaxing and in one cell of its face, in Mg₃, Pr at 1.9 Å, Mg at 2.5 Å", "Ba₃SnO ends, before relaxing and in one cell of its face, in Ba, BaSnO at 1.9 Å (the cut goes through a plane of Ba₂, and leaves it partly filled, with Ba)", "the potential has no spin, and was given La in place of Pr"], "other_endings": ["in the same DFT with PrMg₂ ending in Pr, Mg at 0.6 Å, Pr at 1.3 Å, which ranks 0.10 J/m² behind: contact potential −1.41 eV and work of separation 0.67 J/m², with a bare work function of 3.24 eV for PrMg₂ and Ba–Mg nearest across (its joined cell's furthest atom, of Ba, moved 0.89 Å)"], "bonding": "shortest distance across 3.22 Å (Ba–Mg, the film's atom first); contacts within 1.17 times their covalent radii and 0.7 Å of both atoms' shortest: Ba–Mg 16.5 per nm² at 3.22–4.12 Å, Ba–Pr 1.8 per nm² at 3.95–4.13 Å", "structure": {"cell_A": [[0.0, 10.642, 0.0], [-15.36, -5.321, 0.0], [0.0, 0.0, 40.32]], "symbols": "Pr Mg Pr Mg Mg Mg Pr Mg Pr Mg Mg Mg Pr Mg Pr Mg Mg Mg Pr Mg Pr Mg Mg Mg Pr Mg Pr Mg Mg Mg Pr Mg Pr Mg Mg Mg Pr Mg Pr Mg Mg Mg Pr Mg Pr Mg Mg Mg Pr Mg Pr Mg Mg Mg Pr Mg Pr Mg Mg Mg Pr Mg Pr Mg Mg Mg Pr Mg Pr Mg Mg Mg Pr Mg Pr Mg Mg Mg Pr Mg Pr Mg Mg Mg Pr Mg Pr Mg Mg Mg Ba Ba Sn O Ba Ba Ba Sn O Ba Ba Ba Sn O Ba Ba Ba Sn O Ba Ba Ba Sn O Ba Ba Ba Sn O Ba Ba Ba Sn O Ba Ba Ba Sn O Ba Ba Ba Sn O Ba Ba Ba Sn O Ba Ba Ba Sn O Ba Ba Ba Sn O Ba", "substrate_atoms": 90, "positions_from_the_learned_potential_A": [[-9.22, 1.76, 7.17], [-12.29, -0.01, 7.5], [-12.29, 3.55, 8.27], [-7.68, 0.88, 10.12], [-10.75, 0.89, 10.12], [-9.21, 3.55, 10.12], [-12.29, 3.55, 12.01], [-9.22, 1.77, 12.64], [-12.29, -0.0, 13.27], [-10.75, 2.66, 15.15], [-13.82, 2.66, 15.15], [-9.22, -0.0, 15.15], [-12.32, 0.03, 17.22], [-12.33, 3.53, 17.74], [-9.23, 1.77, 18.27], [-13.77, 4.53, 20.55], [-10.67, 4.44, 20.0], [-12.08, 1.79, 20.48], [-3.08, 1.76, 7.17], [-6.15, -0.01, 7.5], [-6.14, 3.55, 8.27], [-1.54, 0.88, 10.12], [-4.61, 0.89, 10.12], [-3.07, 3.55, 10.12], [-6.14, 3.55, 12.01], [-3.07, 1.77, 12.64], [-6.14, 0.0, 13.27], [-4.61, 2.66, 15.15], [-7.68, 2.66, 15.15], [-3.07, 0.0, 15.15], [-6.14, -0.05, 16.89], [-6.09, 3.64, 17.58], [-2.97, 1.79, 18.32], [-7.7, 4.39, 19.95], [-4.7, 4.33, 20.75], [-5.98, 1.68, 19.59], [-6.15, 7.08, 7.17], [-9.22, 5.32, 7.5], [-9.21, -1.77, 8.27], [-4.61, 6.2, 10.12], [-7.68, 6.21, 10.12], [-6.14, -1.78, 10.12], [-9.22, -1.77, 12.01], [-6.14, 7.09, 12.64], [-9.22, 5.32, 13.27], [-7.68, 7.98, 15.15], [-10.75, -2.66, 15.15], [-6.14, 5.32, 15.15], [-9.22, 5.31, 16.89], [-9.23, -1.73, 17.54], [-6.1, 7.1, 18.26], [-10.66, -0.87, 20.05], [-7.65, -0.88, 19.96], [-9.26, 7.08, 19.76], [-12.3, -3.56, 7.17], [-0.01, 10.64, 7.5], [-15.36, -1.77, 8.27], [-10.75, 6.2, 10.12], [-13.83, -4.44, 10.12], [-12.29, -1.78, 10.12], [-15.36, -1.77, 12.01], [-12.29, -3.55, 12.64], [-0.0, 0.0, 13.27], [-13.82, -2.66, 15.15], [-1.54, 2.66, 15.15], [-12.29, 5.32, 15.15], [-15.33, 5.33, 17.17], [-15.32, -1.77, 17.69], [-12.36, -3.52, 18.27], [-1.56, 4.49, 19.96], [-13.72, -0.94, 20.59], [-0.06, 1.81, 20.28], [-0.01, 7.08, 7.17], [-3.08, 5.32, 7.5], [-3.07, 8.87, 8.27], [-13.83, 0.88, 10.12], [-1.54, 6.21, 10.12], [-15.36, 3.55, 10.12], [-3.07, 8.87, 12.01], [0.0, 7.09, 12.64], [-3.07, 5.32, 13.27], [-1.54, 7.98, 15.15], [-4.61, 7.98, 15.15], [-0.0, 5.32, 15.15], [-3.11, 5.34, 17.11], [-3.11, 8.87, 17.68], [-15.34, 1.78, 18.31], [-4.69, -0.83, 20.9], [-1.55, 9.75, 20.0], [-3.16, 7.12, 20.21], [-14.67, -3.58, 33.15], [-1.95, 4.4, 31.87], [-5.68, 4.4, 31.45], [-1.4, 1.74, 31.72], [-3.79, 1.74, 29.85], [-0.03, 1.74, 29.53], [-5.6, 4.4, 27.76], [-1.76, 4.4, 27.77], [-5.6, 1.74, 27.76], [-15.13, -3.58, 25.58], [-3.7, 1.74, 25.85], [-1.96, 4.12, 23.48], [-5.65, 4.39, 23.93], [-1.81, 1.74, 24.21], [-11.79, -3.55, 22.34], [-6.99, 7.06, 33.15], [-9.63, -0.92, 31.87], [-13.36, -0.93, 31.45], [-9.08, 7.06, 31.72], [-11.47, -3.58, 29.85], [-7.71, 7.06, 29.53], [-13.28, -0.92, 27.76], [-9.44, -0.92, 27.77], [-13.28, -3.58, 27.76], [-7.6, 7.04, 25.85], [-11.23, -3.58, 26.0], [-9.6, -0.83, 23.65], [-13.34, -0.84, 23.78], [-9.49, 7.05, 23.95], [-6.99, 7.07, 22.34], [-14.67, 1.74, 33.15], [-1.95, 9.72, 31.87], [-5.68, -0.93, 31.45], [-1.4, 7.06, 31.72], [-3.79, 7.06, 29.85], [-0.03, 7.06, 29.53], [-5.6, -0.92, 27.76], [-1.76, 9.72, 27.77], [-5.6, 7.06, 27.76], [-0.02, 7.04, 25.93], [-3.67, 7.05, 25.58], [-1.96, -0.67, 23.53], [-5.66, -0.89, 23.96], [-1.65, 7.06, 24.06], [-15.28, 1.75, 22.32], [-6.99, 1.74, 33.15], [-9.63, 4.4, 31.87], [-13.36, 4.4, 31.45], [-9.08, 1.74, 31.72], [-11.47, 1.74, 29.85], [-7.71, 1.74, 29.53], [-13.28, 4.4, 27.76], [-9.44, 4.4, 27.77], [-13.28, 1.74, 27.76], [-7.65, 1.74, 26.01], [-11.47, 1.75, 25.67], [-9.62, 4.31, 23.61], [-13.34, 4.33, 23.7], [-9.29, 1.74, 24.11], [-7.29, 1.74, 22.48]], "relaxed_positions_A": [[-9.22, 1.76, 7.17], [-12.29, -0.01, 7.5], [-12.29, 3.55, 8.27], [-7.68, 0.88, 10.12], [-10.75, 0.89, 10.12], [-9.21, 3.55, 10.12], [-12.29, 3.55, 12.01], [-9.22, 1.77, 12.64], [-12.29, 0.0, 13.27], [-10.75, 2.66, 15.15], [-13.82, 2.66, 15.15], [-9.22, 0.0, 15.15], [-12.31, 0.02, 17.23], [-12.32, 3.53, 17.72], [-9.2, 1.76, 18.24], [-13.74, 4.49, 20.53], [-10.64, 4.43, 19.97], [-12.05, 1.77, 20.34], [-3.08, 1.76, 7.17], [-6.15, -0.01, 7.5], [-6.14, 3.55, 8.27], [-1.54, 0.88, 10.12], [-4.61, 0.89, 10.12], [-3.07, 3.55, 10.12], [-6.14, 3.55, 12.01], [-3.07, 1.77, 12.64], [-6.14, 0.0, 13.27], [-4.61, 2.66, 15.15], [-7.68, 2.66, 15.15], [-3.07, 0.0, 15.15], [-6.16, -0.07, 16.95], [-6.08, 3.62, 17.59], [-2.92, 1.77, 18.28], [-7.68, 4.39, 19.94], [-4.65, 4.3, 20.58], [-5.9, 1.69, 19.61], [-6.15, 7.08, 7.17], [-9.22, 5.32, 7.5], [-9.21, -1.77, 8.27], [-4.61, 6.2, 10.12], [-7.68, 6.21, 10.12], [-6.14, -1.78, 10.12], [-9.22, -1.77, 12.01], [-6.14, 7.09, 12.64], [-9.22, 5.32, 13.27], [-7.68, 7.98, 15.15], [-10.75, -2.66, 15.15], [-6.14, 5.32, 15.15], [-9.21, 5.32, 16.88], [-9.23, -1.75, 17.55], [-6.07, 7.11, 18.26], [-10.65, -0.88, 20.07], [-7.66, -0.89, 19.98], [-9.25, 7.08, 19.83], [-12.3, -3.56, 7.17], [-0.01, 10.64, 7.5], [-15.36, -1.77, 8.27], [-10.75, 6.2, 10.12], [-13.83, -4.44, 10.12], [-12.29, -1.78, 10.12], [-15.36, -1.77, 12.01], [-12.29, -3.55, 12.64], [0.0, 0.0, 13.27], [-13.82, -2.66, 15.15], [-1.54, 2.66, 15.15], [-12.29, 5.32, 15.15], [-15.32, 5.31, 17.13], [-15.31, -1.77, 17.68], [-12.32, -3.55, 18.26], [-1.55, 4.48, 19.94], [-13.74, -0.94, 20.55], [-0.05, 1.79, 20.26], [-0.01, 7.08, 7.17], [-3.08, 5.32, 7.5], [-3.07, 8.87, 8.27], [-13.83, 0.88, 10.12], [-1.54, 6.21, 10.12], [-15.36, 3.55, 10.12], [-3.07, 8.87, 12.01], [0.0, 7.09, 12.64], [-3.07, 5.32, 13.27], [-1.54, 7.98, 15.15], [-4.61, 7.98, 15.15], [0.0, 5.32, 15.15], [-3.12, 5.33, 17.03], [-3.1, 8.89, 17.68], [-15.33, 1.76, 18.29], [-4.59, -0.84, 20.68], [-1.51, 9.72, 19.99], [-3.14, 7.1, 20.19], [-14.73, -3.59, 33.21], [-2.01, 4.39, 31.93], [-5.74, 4.39, 31.5], [-1.46, 1.73, 31.77], [-3.85, 1.73, 29.91], [-0.09, 1.73, 29.58], [-5.66, 4.39, 27.82], [-1.82, 4.39, 27.82], [-5.66, 1.73, 27.82], [-15.18, -3.58, 25.64], [-3.74, 1.74, 25.92], [-2.01, 4.08, 23.5], [-5.71, 4.35, 24.02], [-1.85, 1.74, 24.29], [-11.87, -3.56, 22.37], [-7.05, 7.05, 33.21], [-9.69, -0.93, 31.93], [-13.42, -0.93, 31.5], [-9.14, 7.05, 31.77], [-11.53, -3.59, 29.91], [-7.77, 7.05, 29.58], [-13.34, -0.93, 27.82], [-9.5, -0.93, 27.82], [-13.34, -3.59, 27.82], [-7.65, 7.04, 25.8], [-11.3, -3.59, 26.06], [-9.6, -0.9, 23.69], [-13.39, -0.83, 23.82], [-9.66, 7.04, 24.07], [-6.61, 7.06, 22.18], [-14.73, 1.73, 33.21], [-2.01, 9.71, 31.93], [-5.74, -0.93, 31.5], [-1.46, 7.05, 31.77], [-3.85, 7.05, 29.91], [-0.09, 7.05, 29.58], [-5.66, -0.93, 27.82], [-1.82, 9.71, 27.82], [-5.66, 7.06, 27.82], [-0.06, 7.05, 25.97], [-3.71, 7.04, 25.64], [-2.02, -0.66, 23.57], [-5.73, -0.88, 24.03], [-1.69, 7.07, 24.11], [-15.32, 1.74, 22.36], [-7.05, 1.73, 33.21], [-9.69, 4.39, 31.93], [-13.42, 4.39, 31.5], [-9.14, 1.73, 31.77], [-11.53, 1.73, 29.91], [-7.77, 1.73, 29.58], [-13.34, 4.39, 27.82], [-9.5, 4.39, 27.82], [-13.34, 1.73, 27.82], [-7.69, 1.75, 26.04], [-11.49, 1.73, 25.68], [-9.65, 4.35, 23.63], [-13.44, 4.33, 23.8], [-9.34, 1.75, 24.15], [-7.36, 1.74, 22.48]], "largest_force_eV_per_A": 0.049}, "notes_on_the_results": {"warnings": ["Ba₃SnO has few states at its Fermi level, which its faces, strain or doping can therefore move, and it's calculated without spin–orbit coupling.", "The joined cell has rearranged, moving an atom of Ba in Ba₃SnO by 3.4 Å, and another search could end elsewhere.", "The crystals have begun to react or mix, and the values include that. These atoms have lost at least half of their shortest bonds to their own crystal, and are bonded to the other: 1 Ba of Ba₃SnO (from O to Mg)."]}, "run_times": ["structure search with the learned potential PET-MAD and D3 (150 atoms): 207 s on 16 vCPUs (AMD EPYC).", "r²SCAN+rVV10 relaxation of a slab in our DFT code, 4 runs (90 to 150 atoms): 154 to 1,250 s each on 16 vCPUs (Intel Xeon).", "r²SCAN+rVV10 single point of a slab in our DFT code, 2 runs (150 atoms): 552 to 641 s each on 60 vCPUs (Intel Xeon).", "r²SCAN+rVV10 single point of a slab in our DFT code, 2 runs (90 atoms): 326 to 402 s each on 16 vCPUs (Intel Xeon).", "r²SCAN+rVV10 relaxation of a slab in our DFT code (60 atoms): 579 s on 16 vCPUs (Intel Xeon).", "r²SCAN+rVV10 single point of a slab in our DFT code (60 atoms): 1,431 s on 16 vCPUs (Intel Xeon)."]}